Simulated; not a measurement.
{"formula": "MgCN2", "space_group": "R-3m", "property": "point defect", "of": {"defect": "Ce on Mg's site"}, "method": {"name": "r²SCAN supercell at one k-point, searched from several starting structures in PBEsol, corrected for its size, and set against HSE06's band edges", "program": "VASP 6.6.1, with our DFT code for the band edges and the permittivity, our DFT code for the search for higher spins, and pydefect 0.10.1 for the correction", "known_error": "Levels of a 4f shell weren't checked against measurement, but in r²SCAN Eu's lay 1.1 and 2.9 eV nearer the valence band, in two crystals, than an empirical model of spectra puts them; formation energies were 0.5 eV off for Schottky and Frenkel pairs, nearly all in halides, and a like calculation of neutral oxygen vacancies was 0.8 eV off."}, "notes": ["Charges from +2 to −4 were calculated, in a supercell of 60 atoms whose images lie 9.5 Å apart. There, at one mean-value k-point, away from Γ, VASP relaxed 28 defect structures with PBEsol, and then, with r²SCAN, the best at each charge that the defect held. A relaxation stops, often at its first step in the second functional, once it is predicted to gain under 4 meV more in the first or 8 meV in the second, and that gain is counted. One that runs out of steps may have up to 50 meV left. The size correction (after Kumagai and Oba) uses a static permittivity of 6.1 to 12.1 by axis.", "The remaining notes are on the crystal's structure and ground state.", "The gap in r²SCAN is typically 20 to 30% too narrow, by our tests."], "caution": "The crystal's structure or ground state is in some doubt; see the notes after the results.", "values": {"host_band_gap_eV": 5.08, "stable_charges": [2, 1, 0, -1, -2, -3], "transition_levels": [{"charges": "+2/+1", "above_valence_band_eV": 0.84, "below_conduction_band_eV": 4.24}, {"charges": "+1/0", "above_valence_band_eV": 3.71, "below_conduction_band_eV": 1.37}, {"charges": "0/-1", "above_valence_band_eV": 3.73, "below_conduction_band_eV": 1.35}, {"charges": "-1/-2", "above_valence_band_eV": 4.93, "below_conduction_band_eV": 0.15}, {"charges": "-2/-3", "above_valence_band_eV": 5.05, "below_conduction_band_eV": 0.03}], "formation_energy_with_fermi_level_at_valence_band_top_eV": {"+2": -1.61, "+1": -0.77, "0": 2.94, "-1": 6.67, "-2": 11.6, "-3": 16.65, "-4": 22.33}, "formation_energy_with_fermi_level_in_mid_gap_eV": 1.77, "growth_for_these_energies": {"favours_the_defect": "most", "chemical_potentials_from_elements_at_0_K_eV": {"Ce": -2.37, "Mg": -0.95}, "in_equilibrium_with": ["elemental C", "N₂ gas at 1000 K and 1 bar", "solid CeN from the Materials Project"]}, "unpaired_electrons": {"+2": 0, "+1": 1, "0": 2, "-1": 1, "-2": null, "-3": 1}, "capture_of_a_carrier": {"charge_before": 0, "captures": "hole", "zero_phonon_line_eV": 3.71, "relaxation_energy_eV": 1.45, "mean_phonon_energy_meV": 58, "huang_rhys_factor": 24.9, "classical_barrier_to_nonradiative_capture_eV": 0.88, "emission_peak_if_radiative_eV": 2.26, "emission_width_at_300_K_eV": 0.76}}, "structure": {"cell": {"a": 3.264, "c": 14.125}, "sites": [["Mg", "3a", 0, 0, 0], ["C", "3b", 0, 0, 0.5], ["N", "6c", 0, 0, 0.4134]], "relaxed_in": "r²SCAN", "starting_structure": "a calculated one from the Materials Project"}, "ground_state": {"method": "r²SCAN", "program": "our DFT code", "energy_above_hull_meV_per_atom": 0, "magnetic_order": "none"}, "notes_on_the_results": {"notes": ["Aligned by the mean electrostatic potential, HSE06's valence-band top lies 0.53 eV below r²SCAN's, and its conduction-band bottom 0.26 eV above r²SCAN's, whose gap is 4.29 eV with the supercell's settings. Unless it is said below, a deep level stays put while those edges move, so its depth changes by that edge's shift.", "At a charge of +2, it has 6 N at 2.33 Å, where Mg had 6 N at 2.20 Å. At a charge of +1, with one unpaired electron and 96% of the atoms' spin on one Ce, it has 6 N at 2.42 Å, where Mg had 6 N at 2.20 Å. At a charge of 0, with two unpaired electrons and 75% of the atoms' spin on one Ce, it has 6 N at 2.34 to 2.52 Å and 1 C at 2.63 Å, where Mg had 6 N at 2.20 Å, and lies 0.3 Å off the site. At a charge of −1, with one unpaired electron and 95% of the atoms' spin on one Ce, it has 6 N at 2.30 to 2.58 Å and 1 C at 2.40 Å, where Mg had 6 N at 2.20 Å, and lies 0.3 Å off the site. At a charge of −2, it has 6 N at 2.33 to 2.64 Å and 2 C at 2.36 Å, where Mg had 6 N at 2.20 Å, and lies 0.5 Å off the site.", "At a charge of −4 it or the atoms near it can rearrange, but the best such structure that was found misses being stable by 0.59 eV where it comes nearest: it has 3 C at 2.31 Å and 6 N at 2.38 to 2.73 Å, where Mg had 6 N at 2.20 Å, and lies 0.6 Å off the site.", "Where a closed shell's last filled and first empty orbitals lay close in energy and were at least partly localised, our DFT code relaxed it in r²SCAN both without spin and as a triplet. For the charge of 0, where they lay 0.36 eV apart, the triplet was then relaxed in VASP too, and there it lies 0.36 eV lower than the closed shell, and so takes its place. For the charge of −2, where they lay 0.64 eV apart, the triplet was then relaxed in VASP too, and there it lies 0.01 eV higher than the closed shell. So the spin at −2 is unsure in r²SCAN. No state with opposed spins and no net moment was sought.", "At a charge of 0 the defect can capture a hole from the valence-band top, which frees 3.71 eV. The atoms then move, and give 1.45 eV to phonons, so the emission peaks at 2.26 eV. Of that relaxation, 0.26 eV is the correction for the cell's size, mostly for the ions' polarisation beyond it. The motion and its forces are only those within the cell. By the forces that set off that motion, the phonons' mean energy is 58 meV, and so the Huang–Rhys factor is 25. That makes the band 0.68 eV wide at half its height in the cold, and 0.76 eV at 300 K. The two states' parabolas cross 0.88 eV up, which is the classical barrier to capture without light. Any error in HSE06's gap passes into these energies. Stiff modes rule the phonons' mean energy, so the Huang–Rhys factor is a lower bound. This isn't the light of a transition within Ce's own d or f shells, which wasn't calculated. The hole is taken from its band's edge, though by this method it first traps itself in this crystal, by 0.18 eV, which would lower the zero-phonon line by as much. In our tests in GaN, this method's emission peaks were 0.15 to 0.9 eV too low.", "Where Ce has a partly filled d or f shell, its levels are less sure, since r²SCAN misplaces such a shell. Spin–orbit coupling is left out, though it is strong in the f shell of Ce. That near the conduction-band bottom, and at so high a charge, (−1/−2) and (−2/−3) may not lie in the gap at all, given the error of the correction for the cell's size.", "N₂ is taken as no richer than at 1000 K and 1 bar, and all else is at 0 K. With the Fermi level less than 0.81 eV above the valence-band top its energy is below zero, so it would form until it had pushed the Fermi level back.", "The size correction reaches 2.7 eV, so the energy at a charge of +2 and −4 is less sure. The level (−1/−2) lies inside r²SCAN's own conduction band, and would leave the gap if it moved with that edge to HSE06's. The level (−2/−3) lies inside r²SCAN's own conduction band, and would leave the gap if it moved with that edge to HSE06's. By this method, the last electron at a charge of −2 and −3 is bound hardly more deeply, if at all, than one that traps itself in the perfect crystal, which gains 0.82 eV with its self-interaction avoided. So it may belong or pass to the host, and those charges may not be stable. The charges 0 and −2 are stable by 0.06 eV at most, which is within this method's error, so they may not all be stable. Its structure at a charge of −3 isn't described here, and may differ by bonds that are broken or made. Each charge's spin was chosen in PBEsol, unless a triplet was run as above, and at a k-point that splits degenerate levels, so a higher one may be the true one. Only the nearest neighbours are listed, so longer bonds may be left out. HSE06 often makes so wide a gap too narrow, by a few tenths of an eV or, in the widest, by over 2 eV, so levels may lie further from one edge or both than is given, and one just inside the true gap may be missed. The edges' error also passes into the formation energies of charged states, and of those with a shallow or localised carrier.", "The remaining notes are on the crystal's structure and ground state.", "Learned potentials relaxed some other structures of this formula and put them higher, and DFT didn't calculate them, so one may still be lower."]}, "run_times": {"this_property": ["Our DFT code, r²SCAN single point (4 atoms, 196 k-points): 2 s on 4 vCPUs (AMD EPYC).", "Our DFT code, HSE06 single point with band energies (4 atoms, 108 k-points, bands at 3 k-points): 5 s on 16 vCPUs (AMD EPYC).", "Our DFT code, r²SCAN single point with band energies (4 atoms, 392 k-points, bands at 4 k-points): 2 s on 4 vCPUs (AMD EPYC).", "Our DFT code, r²SCAN DFPT Γ-point phonons, permittivity and Born charges with their ground state (4 atoms, 196 k-points, 196-point k-mesh for the density and further k-points of its own for the field's response): 5 s on 4 vCPUs (AMD EPYC).", "pydefect, finite-size charge corrections, 32 runs: 2 to 6 s each on 4 vCPUs (AMD EPYC), summing to 69 s.", "Our DFT code, r²SCAN relaxation of a supercell's atoms, to compare its spins, 4 runs (60 atoms, 1 k-point): from 24 s (2 steps) to 2.0 min (spin-polarised, 4 steps) on 4 vCPUs, summing to 4.8 min.", "Its runs, timed or not, include those on the perfect crystal, and any on an element, but not those behind its hull of competing phases."]}}